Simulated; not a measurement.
{"formula": "BaRhIrSi2", "space_group": "I-4m2", "property": "Bader charges", "method": {"name": "r²SCAN, with Bader's analysis of the density", "program": "our DFT code", "known_error": "In our tests on over 100 crystals, our DFT code's and VASP's mean charges of an element differed by 0.01 e in the median, and by about 0.3 e at most, in perchlorates, where our DFT code's match a calculation with all the electrons."}, "notes": ["A Bader charge is not an oxidation state: in a salt it's usually smaller, and in an alloy it also counts how the atoms share the space.", "Our own script averages the atoms' charges, and gives any maximum of the density on a bond between two like atoms of a non-metal or metalloid to those atoms.", "Electrons between the atoms, as in an electride, count as an atom's unless the density has a maximum there.", "The values leave out spin–orbit coupling."], "structure": {"cell": {"a": 4.111, "c": 12.182}, "sites": [["Ba", "2a", 0, 0, 0], ["Rh", "2c", 0, 0.5, 0.25], ["Ir", "2d", 0, 0.5, 0.75], ["Si", "4e", 0, 0, 0.3457]], "relaxed_in": "r²SCAN", "starting_structure": "a calculated one from the Alexandria database"}, "values": {"mean_charges_e": {"Ba": 1.3, "Rh": -0.9, "Ir": -1.67, "Si": 0.64}, "mean_basin_volumes_Å3": {"Ba": 25.8, "Rh": 19.9, "Ir": 24.2, "Si": 16.5}}, "ground_state": {"method": "r²SCAN", "program": "our DFT code", "energy_above_hull_meV_per_atom": 32, "magnetic_order": "none"}, "run_times": {"this_property": ["Our DFT code, r²SCAN single point with Bader charges (5 atoms, 864 k-points): 37 s on 4 vCPUs (AMD EPYC)."]}}